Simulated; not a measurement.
{"formula": "PdV3S6", "space_group": "P-1", "property": "Bader charges", "method": {"name": "r²SCAN, with Bader's analysis of the density", "program": "our DFT code", "known_error": "In our tests on over 100 crystals, our DFT code's and VASP's mean charges of an element differed by 0.01 e in the median, and by about 0.3 e at most, in perchlorates, where our DFT code's match a calculation with all the electrons."}, "notes": ["A Bader charge is not an oxidation state: in a salt it's usually smaller, and in an alloy it also counts how the atoms share the space.", "Our own script averages the atoms' charges, and gives any maximum of the density on a bond between two like atoms of a non-metal or metalloid to those atoms.", "Electrons between the atoms, as in an electride, count as an atom's unless the density has a maximum there.", "The remaining notes are on the crystal's structure and ground state.", "Without a U, r²SCAN can turn an insulating sulfide or selenide with moments into a metal, as r²SCAN did GaV₄S₈ in our tests, though most such metals had no gap in HSE06 either.", "r²SCAN can give a metal moments that are too large, or that the real one lacks, and can choose the wrong order."], "caution": "The crystal's structure or ground state is in some doubt; see the notes after the results.", "structure": {"cell": {"a": 5.839, "b": 5.797, "c": 6.628, "alpha": 89.98, "beta": 114.78, "gamma": 118.59}, "sites": [["Pd", "1a", 0, 0, 0], ["V", "1g", 0, 0.5, 0.5], ["V", "2i", 0.3654, 0.1978, 0.5217], ["S", "2i", 0.1423, 0.9038, 0.7308], ["S", "2i", 0.1765, 0.7614, 0.2615], ["S", "2i", 0.4845, 0.5776, 0.7453]], "relaxed_in": "r²SCAN", "starting_structure": "a calculated one from the Alexandria database"}, "values": {"mean_charges_e": {"Pd": 0.5, "V": 1.54, "S": -0.85}, "mean_basin_volumes_Å3": {"Pd": 15.0, "V": 9.1, "S": 21.8}}, "ground_state": {"method": "r²SCAN", "program": "our DFT code", "energy_above_hull_meV_per_atom": 67, "magnetic_order": "antiferromagnetic", "kind_of_order_is_decided_in_this_method": false}, "notes_on_the_results": {"notes": ["The remaining notes are on the crystal's structure and ground state.", "The magnetic order is undecided, since the lowest states are too close to rank with confidence.", "Against the structure on which the magnetic orders were first compared, the lowest one's relaxation strains the crystal by up to 2.1% and shifts atoms by up to 0.06 Å."]}, "run_times": {"this_property": ["Our DFT code, r²SCAN single point with Bader charges (20 atoms, 288 k-points, spin-polarised): 2.5 min on 16 vCPUs (AMD EPYC)."]}}